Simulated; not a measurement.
{"formula": "Ce3Pt5Si", "space_group": "Imma", "property": "magnetic ground state among collinear orders", "method": {"name": "r²SCAN", "program": "dft", "known_error": "On compounds of Ce, Yb and the actinides in our tests, it told rightly whether a magnet has a net moment or is an antiferromagnet in 29 of 41, and gave moments to 30 of 43 that have no magnetic order. Its competing phases and elements may have used any of our builds. Put on one zero, their energies agreed within 0.13 meV per atom in nine of ten, but about one magnetic run in fifty ended in another state."}, "notes": ["The moments are spins alone, and a site's is that within a sphere whose radius is about 0.4 of its atom's shortest bond.", "A label such as Ce1 counts that element's sites, in the structure's order.", "The values with spin–orbit coupling rest on a further run, with no atom moved and the spins started along c. All the others leave it out. A small change in Ce's spin doesn't show that the coupling matters little.", "The polarisation is averaged over about 0.1 eV.", "r²SCAN leaves the 4f electron of trivalent Ce at the Fermi level, which can make an insulator a metal. A partly filled 4f shell has several states in r²SCAN, and a calculation can end in one that is up to 0.1 eV per atom above the lowest.", "r²SCAN can give a metal moments that are too large, or that the real one lacks, and can choose the wrong order.", "The moment on Ce is the spin alone, without the orbital moment, which opposes the spin and is usually larger."], "caution": "Some of these results are doubtful; see the notes after them.", "structure": {"cell": {"a": 7.328, "b": 13.021, "c": 7.553}, "sites": [["Ce", "4e", 0, 0.25, 0.6287], ["Ce", "8h", 0, 0.0494, 0.2771], ["Pt", "4c", 0.25, 0.25, 0.25], ["Pt", "16j", 0.2018, 0.1059, 0.9369], ["Si", "4e", 0, 0.25, 0.0323]], "relaxed_in": "r²SCAN", "starting_structure": "a calculated one from the Materials Project"}, "values": {"magnetic_order": "ferromagnetic", "kind_of_order_is_decided_in_this_method": false, "net_moment_μB_per_formula_unit": 2.42, "magnetisation_T": 0.16, "site_moments_μB": {"Ce1": 0.78, "Ce2": 0.77, "Pt2": -0.03}, "spin_polarisation_at_fermi_level_percent": 59, "with_spin_orbit": {"sizes_of_spin_moments_μB": {"Ce": 0.72}, "net_spin_moment_μB_per_formula_unit": 2.26}, "without_it_on_the_same_k_points": {"sizes_of_spin_moments_μB": {"Ce": 0.78}, "net_spin_moment_μB_per_formula_unit": 2.44}, "list_of_orders": [{"order": "parallel spins", "energy_meV_per_magnetic_atom": -47}, {"order": "spins opposed in none of the Ce2–Ce2 pairs at 3.62 Å, half at 3.69 Å and none of the Ce1–Ce2 pairs at 3.73 Å", "energy_meV_per_magnetic_atom": -46}, {"order": "spins opposed in none of the Ce2–Ce2 pairs at 3.62 Å, half at 3.69 Å and half of the Ce1–Ce2 pairs at 3.73 Å", "energy_meV_per_magnetic_atom": -45}, {"order": "spins opposed in all of the Ce2–Ce2 pairs at 3.62 Å, all at 3.69 Å and none of the Ce1–Ce2 pairs at 3.73 Å", "energy_meV_per_magnetic_atom": -41}, {"order": "spins opposed in none of the Ce2–Ce2 pairs at 3.62 Å, none at 3.69 Å and all of the Ce1–Ce2 pairs at 3.73 Å", "energy_meV_per_magnetic_atom": 0}]}, "ground_state": {"method": "r²SCAN", "program": "dft", "energy_above_hull_meV_per_atom": 3}, "notes_on_the_results": {"notes": ["By their coarse meshes of k-points, the list's energies can be several meV off.", "The magnetic order is undecided, since the lowest states are too close to rank with confidence. One of them has opposed spins and no net moment, and the values are for another.", "This is the lowest state found from 24 collinear starts. The list's distances and energies, per Ce, are from rougher runs with fewer k-points, on the structure relaxed from parallel spins. With the two compared states relaxed and with the full k-points, the best other state lies 0.5 meV per Ce higher. The list leaves out further states, from −44 up."]}}